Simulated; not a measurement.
{"formula": "Cu2PtAl", "space_group": "I-4m2", "property": "electric field gradients and quadrupole couplings", "method": {"name": "r²SCAN", "program": "dft", "known_error": "In our tests on 74 crystals, 83 quadrupole couplings of various elements lay typically 10% from the measured ones, and within 25% four times in five, though small ones can be far off."}, "notes": ["The gradients are for atoms at rest. Vzz is the tensor's principal value of largest size. A coupling is the size of eQVzz/h, for the isotope's tabulated quadrupole moment Q (Stone, IAEA, INDC(NDS)-0833, 2021). A site's number counts its element's sites in the structure's order. The gradients are calculated with harder PAW data than usual, which can change the gradients at elements other than Pt by about a tenth.", "Spin–orbit coupling is left out, which can move the gradients at and beside Pt. In our tests it moved some heavy elements' by next to nothing, and Bi's in Bi₂Se₃ by over half."], "caution": "Some of these results are doubtful; see the notes after them.", "structure": {"cell": {"a": 3.763, "c": 7.336}, "sites": [["Cu", "2a", 0, 0, 0], ["Cu", "2c", 0, 0.5, 0.25], ["Pt", "2b", 0, 0, 0.5], ["Al", "2d", 0, 0.5, 0.75]], "relaxed_in": "r²SCAN", "starting_structure": "a calculated one from the Alexandria database"}, "values": {"sites": {"Cu1": {"Vzz_1e21_V_per_m2": 3.51, "asymmetry": 0.0, "isotope": "63Cu", "quadrupole_coupling_size_MHz": 18.7, "highest_NQR_line_MHz": 9.34}, "Cu2": {"Vzz_1e21_V_per_m2": -3.1, "asymmetry": 0.0, "isotope": "63Cu", "quadrupole_coupling_size_MHz": 16.5, "highest_NQR_line_MHz": 8.24}, "Pt": {"Vzz_1e21_V_per_m2": 0.0}, "Al": {"Vzz_1e21_V_per_m2": -0.67, "asymmetry": 0.0, "isotope": "27Al", "quadrupole_coupling_size_MHz": 2.39, "highest_NQR_line_MHz": 0.716}}}, "ground_state": {"method": "r²SCAN", "program": "dft", "energy_above_hull_meV_per_atom": 46, "magnetic_order": "none"}, "notes_on_the_results": {"notes": ["At Pt, Vzz is under 0.005 in size, and is counted as zero.", "At Cu1, Cu2 and Al, a coarser mesh of k-points may change the gradient by up to a quarter, or by 0.04 × 10²¹ V/m² where it is small."]}, "run_times": {"this_property": ["r²SCAN single point with electric field gradients (4 atoms, 21,296 k-points, 800 eV cutoff): 83 s on 16 vCPUs (AMD EPYC).", "r²SCAN single point with electric field gradients (4 atoms, 7,776 k-points, 800 eV cutoff): 1.7 min on 4 vCPUs (AMD EPYC).", "Together these used 29 vCPU-minutes."]}}